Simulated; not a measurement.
{"formula": "BaIn2Se2S2", "space_group": "Cccm", "property": "lattice thermal conductivity", "of": {"temperature_K": 600}, "method": {"name": "the phonons' Boltzmann equation with three-phonon, four-phonon and isotope scattering, and wave-like tunnelling between branches, on forces from r²SCAN+rVV10", "program": "The DFT code, phono3py 4.13 and FourPhonon 1.3, with our own scripts for the force constants", "known_error": "In our test of r²SCAN near 300 K on 7 crystals with such strongly damped phonons, it was typically a factor of 1.4 from the measured value, and mostly too low."}, "notes": ["Se and S are ordered here on sites with like surroundings, over which a real sample may mix them at random. The conductivity is the ordered model's. Scattering by disorder is left out, so the disordered alloy's may be several times lower, above all where it mixes unlike masses.", "The conductivity is a mean over directions, for the perfect lattice as it is at 0 K, whether or not that survives to this temperature.", "The force constants were fitted to the forces in 100 randomly displaced supercells, with Born charges found by perturbation theory with r²SCAN.", "The strongest bonds set the cubic forces' share, which says little of a loosely held atom.", "The carriers' medians are weighted by the heat that each mode carries, and that of the free path needn't be the product of the other two. These medians follow whichever modes still carry the heat, so more scattering can raise them.", "Branches are counted from the lowest at each wavevector.", "The phonons' mesh has 450 wavevectors, and a listed mode's share of the heat is that of all its equivalent wavevectors together. The modes nearest Γ also stand for the longer waves that the mesh misses, so their shares, and those of the lowest frequencies, depend on the mesh. The four-phonon rates are sampled at random, so the lifetime and share of a mode that is scattered mostly that way can be far off.", "Tunnelling between branches is in the conductivity, and is left out of the shares of the heat and of the medians.", "Wavevectors q are in the reciprocal axes of the conventional cell.", "The remaining notes are on the crystal's structure and ground state.", "The gap in r²SCAN+rVV10 is typically 20 to 30% too narrow, by our tests."], "caution": "Some of these results are doubtful; see the notes after them.", "structure": {"cell": {"a": 6.68, "b": 11.146, "c": 11.118}, "sites": [["Ba", "4a", 0, 0, 0.25], ["In", "8l", 0.0035, 0.2711, 0], ["Se", "8k", 0.25, 0.25, 0.3236], ["S", "8l", 0.2212, 0.0834, 0]], "relaxed_in": "r²SCAN+rVV10", "starting_structure": "a calculated one, made by putting other elements into a structure from the Materials Project or the Crystallography Open Database and relaxing it with the learned potential PET-OMat"}, "values": {"conductivity_W_per_m_K": 1.3, "conductivity_by_axis_W_per_m_K": {"a": 1.7, "b": 1.0, "c": 1.0}, "isotopically_pure_conductivity_W_per_m_K": 1.3, "conductivity_in_100_nm_grains_W_per_m_K": 0.97, "conductivity_by_axis_within_one_100_nm_grain_W_per_m_K": {"a": 1.3, "b": 0.81, "c": 0.77}, "frequency_below_which_heat_is_carried_in_100_nm_grains_cm-1": {"50%": 35, "90%": 108}, "percent_of_heat_by_the_lowest_three_branches_in_100_nm_grains": 61, "lattice_thermal_diffusivity_mm2_per_s": 0.92, "isochoric_heat_capacity_MJ_per_m3_K": 1.38, "heat_carriers": {"median_free_path_nm": 23, "median_speed_km_per_s": 1.7, "median_lifetime_ps": 13, "percent_of_heat_capacity_that_carries_half_the_heat": 0.9}, "frequency_below_which_heat_is_carried_cm-1": {"50%": 29, "90%": 87}, "percent_of_heat_by_frequency_cm-1": {"0 to 20": 22, "20 to 40": 46, "40 to 60": 14, "60 to 80": 6, "80 to 100": 3, "100 to 120": 2, "120 to 140": 2, "over 140": 4}, "percent_of_heat_by_branch": {"1": 23, "2": 24, "3": 23, "4": 4, "5": 4, "6": 2, "7 to 42": 21}, "modes_that_carry_the_most_heat": [{"branch": 3, "at": "q = (1/9, 0, 0)", "equivalent_wavevectors": 2, "frequency_cm-1": 24, "speed_km_per_s": 4.2, "lifetime_ps": 37, "percent_of_heat": 4.2}, {"branch": 3, "at": "q = (1/9, 0, 1/5)", "equivalent_wavevectors": 4, "frequency_cm-1": 29, "speed_km_per_s": 3.4, "lifetime_ps": 23, "percent_of_heat": 3.3}, {"branch": 3, "at": "q = (1/9, 1/5, 0)", "equivalent_wavevectors": 4, "frequency_cm-1": 29, "speed_km_per_s": 3.6, "lifetime_ps": 17, "percent_of_heat": 2.7}, {"branch": 2, "at": "q = (1/9, 1/5, 1/5)", "equivalent_wavevectors": 8, "frequency_cm-1": 22, "speed_km_per_s": 2.1, "lifetime_ps": 27, "percent_of_heat": 2.5}, {"branch": 1, "at": "q = (1/9, 0, 0)", "equivalent_wavevectors": 2, "frequency_cm-1": 10, "speed_km_per_s": 1.8, "lifetime_ps": 110, "percent_of_heat": 2.4}, {"branch": 3, "at": "q = (1/9, 1/5, 1/5)", "equivalent_wavevectors": 8, "frequency_cm-1": 33, "speed_km_per_s": 3.0, "lifetime_ps": 11, "percent_of_heat": 2.3}, {"branch": 3, "at": "q = (0, 0, 1/5)", "equivalent_wavevectors": 2, "frequency_cm-1": 19, "speed_km_per_s": 3.1, "lifetime_ps": 30, "percent_of_heat": 2.1}, {"branch": 1, "at": "q = (0, 0, 1/5)", "equivalent_wavevectors": 2, "frequency_cm-1": 11, "speed_km_per_s": 1.8, "lifetime_ps": 92, "percent_of_heat": 2.1}], "heat_capacity_weighted_anharmonic_linewidth_percent_of_frequency": 5.3, "cubic_forces_at_classical_thermal_displacements_percent_of_harmonic": 28, "four_phonon_percent_of_heat_carrying_phonons_scattering": 16, "tunnelling_percent_of_conductivity": 9}, "ground_state": {"method": "r²SCAN+rVV10", "program": "dft", "energy_above_hull_meV_per_atom": 13, "magnetic_order": "none"}, "notes_on_the_results": {"notes": ["The conductivity would be 19% higher without four-phonon scattering, and unchanged in the relaxation-time approximation.", "Our own correction for the longest sound waves, which phono3py's mesh samples poorly, gives 13% of the conductivity.", "The grains' walls are taken to scatter every phonon. The conductivity in grains includes 0.12 W/(m K) of tunnelling, which was calculated again with the walls' scattering added to the modes' widths. The values by axis within one grain include tunnelling.", "Tunnelling isn't calculated again for the mean values without four-phonon scattering and with one isotope of each element, but is held at 0.12 W/(m K).", "By the fitted force constants, the lowest optical mode at Γ is 41 cm⁻¹, with 65% of its kinetic energy on Ba and 26% on Se; and the lowest mode of the waves that double the cell, at q = (0, 0, 1/2), is 26 cm⁻¹, moving the atoms mostly along a, with 38% of its kinetic energy on In, 28% on Ba and 24% on Se. Under 40 cm⁻¹ the fit can be off by tens of cm⁻¹, and can hide a weak instability. A mode can be low because its atoms are heavy, so these shares needn't show which atom is held most loosely.", "At 600 K its phonons are strongly damped. Heat then also shifts their frequencies, which is left out, and can change the value by a third or more.", "A separate calculation of its harmonic spectrum, by frozen waves, found no imaginary mode at its own wavevectors."]}, "run_times": {"this_property": ["Drawing of randomly displaced supercells: 2 s on 4 vCPUs (Intel Xeon).", "r²SCAN+rVV10 single point, 104 runs: from 7 s (42 atoms, 6 k-points) to 36 s (70 atoms, 6 k-points) on 16 vCPUs, summing to 30 min.", "r²SCAN DFPT permittivity and Born charges with their ground state (14 atoms, 48 k-points, further k-points of its own for the field's response): 40 s on 16 vCPUs (AMD EPYC).", "phono3py and FourPhonon, phonon Boltzmann transport with three-phonon scattering and randomly sampled four-phonon processes, after a fit of force constants to given forces (14 atoms, 450 three-phonon q-points): 2.5 min on 16 vCPUs (Intel Xeon).", "Together these used 8.8 vCPU-hours."]}}